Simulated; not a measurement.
{"formula": "BaAg2SnS4", "space_group": "I222", "property": "relaxed structure and ground state", "method": {"name": "AM05", "program": "VASP 6.6.1", "in_general": "The crystal is relaxed with density functional theory in VASP, a plane-wave PAW code, using AM05, a GGA functional, with spin. DFT starts from a learned potential's guess (PET-MAD or PET-OMat) where that lies near the starting structure, and from the starting structure too where the guess goes far. A few collinear magnetic orders are tried wherever a moment survives, and the relaxation keeps the starting symmetry unless such an order lowers it. All this is at 0 K, for perfectly ordered crystals, without zero-point energy, spin–orbit coupling, a Hubbard U or long-range dispersion forces. VASP gives the energies, forces and stresses, and our own optimiser moves the atoms and the cell, with the stress corrected for the finite cutoff."}, "values": {"volume_Å3_per_atom": 24.85, "density_g_per_cm3": 5.01, "band_gap_eV": 0.44, "least_direct_gap_eV": 0.78, "magnetic_order": "none"}, "structure": {"cell": {"a": 6.755, "b": 7.193, "c": 8.185}, "sites": [["Ag", "4i", 0, 0, 0.3174], ["Ba", "2b", 0.5, 0, 0], ["Sn", "2d", 0, 0.5, 0], ["S", "8k", 0.2054, 0.3089, 0.1726]], "relaxed_in": "AM05", "starting_structure": "a measured one from the Crystallography Open Database", "before_relaxation": {"space_group": "I222", "cell": {"a": 6.854, "b": 7.127, "c": 8.117}, "sites": [["Ag", "4i", 0, 0, 0.2959], ["Ba", "2b", 0.5, 0, 0], ["Sn", "2d", 0, 0.5, 0], ["S", "8k", 0.2016, 0.3057, 0.1681]]}}, "measured": ["Measured at an unlisted temperature: a = 6.854 Å, b = 7.127 Å and c = 8.117 Å (Teske and Vetter, Zeitschrift für anorganische und allgemeine Chemie 427, 200, 1976; COD 1509717). The relaxed volume is 0.3% larger. In the measured cell, the relaxed fractional coordinates put every atom within 0.18 Å of its measured place."], "notes_on_the_results": {"notes": ["Relaxed BaAg₂SnS₄: space group I222, 8 atoms in the primitive cell, 24.85 Å³ per atom, 5.01 g/cm³", "Neighbours: Ag has 4 S (2 at 2.42 and 2 at 2.87 Å, the nearest two 176° apart) and 1 Ag at 2.99 Å [AgS₄, with angles of 88, 93, 131 and 176°]. Ba has 8 S (4 at 3.30 and 4 at 3.32 Å) [BaS₈ triangular dodecahedron]. Sn has 4 S at 2.41 Å [SnS₄ tetrahedron]. S has 1 Sn at 2.41 Å, 2 Ag at 2.42 and 2.87 Å and 2 Ba at 3.30 and 3.32 Å. The shortest Ag–Sn distance is 3.69 Å and Ag–Ba 3.89 Å.", "DFT ends in this structure both from the starting structure and from a learned potential's guess.", "Elemental S couldn't be calculated in AM05, so there is no formation energy.", "Magnetism: no moments survive from a start with parallel spins.", "Band gap (AM05): 0.44 eV, indirect, from the zone-boundary point k = (0, 0, 1) to Γ. The least direct gap is 0.78 eV, at the zone-boundary point k = (0, 0, 1). Here k is in the reciprocal axes of the conventional cell."]}, "run_times": {"this_calculation": ["VASP, AM05 single point, 5 runs (8 atoms): from 31 s to 71 s (both of those: 3×3×3 k-mesh, spin-polarised, light settings) on 16 vCPUs, summing to 4.4 min.", "The learned potential PET-OMat, finite-difference Hessian to precondition DFT's relaxation, 2 runs (8 atoms): 8 to 12 s each on 4 vCPUs (Intel Xeon).", "VASP, AM05 relaxation, 2 runs (8 atoms): 2.1 min (3×3×3 k-mesh, 5 steps) and 3.4 min (4×4×4 k-mesh, 3 steps) on 16 vCPUs (AMD EPYC).", "VASP, AM05 single point with band energies (8 atoms, 108 k-points, bands at 110 k-points): 2.2 min on 16 vCPUs (AMD EPYC).", "Together these used 3.2 vCPU-hours."]}}